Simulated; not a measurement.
{"formula": "Mg2AgSn", "space_group": "P4/mmm", "property": "orbital make-up of the electronic states", "method": {"name": "r²SCAN, with Löwdin's projections of the states", "program": "our DFT code", "known_error": "In our tests on 61 crystals, our DFT code and VASP agreed within 0.05 eV on a centre and 1 point on a share nine times in ten, but another choice of orbitals often changes a share by 10 to 60% of itself, and typically moves a centre by 0.1 eV, or by 0.3 for an early metal's d and 0.7 for a metal's p."}, "notes": ["Our DFT code projects the states on free atoms' orbitals, made orthogonal by Löwdin's method, and our own script averages over energy, so counts and shares are approximate.", "A shell's centre is the mean energy of the middle 80% of its filled states, over all its element's atoms, and its marks are the means around their 10% and 90% points. Its count includes its share of the bonds, so a formally empty shell has one too.", "Energies are from the Fermi level, and states are counted down to −12 eV, or −17 for Sn 5s and Sn 5p. A shell may have gaps between its marks, so its centre is a mean and needn't be a level. Weight in a distant band can pull a mark far out, and the centre too.", "Densities of states are of both spins, and are converged to about 5%, except beside narrow peaks and in dips. Those at the Fermi level are averaged over about 0.1 eV, so beside a steep edge they take in its tail.", "These states are calculated without spin–orbit coupling, which would split Sn 5p."], "caution": "Some of these results are doubtful; see the notes after them.", "structure": {"cell": {"a": 4.404, "c": 4.21}, "sites": [["Mg", "2e", 0, 0.5, 0.5], ["Ag", "1a", 0, 0, 0], ["Sn", "1c", 0.5, 0.5, 0]], "relaxed_in": "r²SCAN", "starting_structure": "a calculated one from the Alexandria database"}, "values": {"filled_shells": {"Ag 4d": {"electrons_per_atom": 9.8, "centre_eV": -5.36, "lower_mark_eV": -5.8, "upper_mark_eV": -4.5}, "Sn 5s": {"electrons_per_atom": 1.8, "centre_eV": -7.55, "lower_mark_eV": -9.3, "upper_mark_eV": -2.7}, "Sn 5p": {"electrons_per_atom": 3.9, "centre_eV": -2.91, "lower_mark_eV": -5.8, "upper_mark_eV": -0.6}}, "states_at_the_fermi_level_per_eV_per_atom": 0.31, "mean_states_per_eV_per_atom_in_ranges_from_the_fermi_level": {"−1.5 to 0 eV": 0.33, "−0.3 to 0 eV": 0.29, "0 to 0.3 eV": 0.32, "0 to 1.5 eV": 0.3}, "shares_at_the_fermi_level_percent": {"Sn 5p": 48, "Ag 4d": 4, "Sn 5s": 3, "the rest": 45}, "states_at_the_fermi_level_per_eV_per_atom_of_its_element": {"Ag 4d": 0.048, "Sn 5s": 0.04, "Sn 5p": 0.59}}, "ground_state": {"method": "r²SCAN", "program": "our DFT code", "energy_above_hull_meV_per_atom": 71, "magnetic_order": "none"}, "notes_on_the_results": {"notes": ["Within 1.5 eV of the Fermi level the density of states, per eV and atom and averaged over about 0.1 eV, is highest (0.36) at the lower end of that range. Within 1.5 eV of the Fermi level it is lowest (0.28) at the upper end of that range.", "The rest of the states lies in shells that aren't named, such as most elements' outer s, or in no orbital, as between the atoms. At the Fermi level it is so large that the named shells are a poor description. Most metals' empty p shells aren't projected on, so their neighbours' counts and shares take in part of that weight."]}, "run_times": {"this_property": ["Our DFT code, r²SCAN single point with density of states (4 atoms, 576 k-points, 3,600-point k-mesh for the density of states): 34 s on 4 vCPUs (Intel Xeon)."]}}